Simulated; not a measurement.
{"formula": "Sr4N2Cl5", "space_group": "Immm", "property": "magnetic ground state among collinear orders", "method": {"name": "r²SCAN+rVV10", "program": "dft", "known_error": "On insulators without a U in our tests, it told rightly whether a magnet has a net moment or is an antiferromagnet in 124 of 135, missed measured ordered moments by 0.4 μB on average, and gave an order to 9 of 22 that really have none. Its competing phases and elements may have used any of our builds. Put on one zero, their energies agreed within 0.13 meV per atom in nine of ten, but about one magnetic run in fifty ended in another state."}, "notes": ["The moments are spins alone, and a site's is that within a sphere whose radius is about 0.4 of its atom's shortest bond."], "caution": "Some of these results are doubtful; see the notes after them.", "structure": {"cell": {"a": 4.119, "b": 7.594, "c": 17.122}, "sites": [["Sr", "4g", 0, 0.2858, 0], ["Sr", "4i", 0, 0, 0.3166], ["N", "4i", 0, 0, 0.4608], ["Cl", "2b", 0, 0.5, 0.5], ["Cl", "8l", 0, 0.2309, 0.1683]], "relaxed_in": "r²SCAN+rVV10", "starting_structure": "a calculated one, made by putting other elements into a structure from the Materials Project or the Crystallography Open Database and relaxing it with the learned potential PET-OMat"}, "values": {"magnetic_order": "antiferromagnetic", "kind_of_order_is_decided_in_this_method": true, "net_moment_μB_per_formula_unit": 0.0, "site_moments_μB": {"N": [0.18, -0.18]}, "list_of_orders": [{"order": "the ground state's order (spins opposed in all of the N–N pairs at 4.12 Å, all at 7.59 Å and half at 8.41 Å)", "energy_meV_per_magnetic_atom": -12.4}, {"order": "spins opposed in all of the N–N pairs at 4.12 Å, none at 7.59 Å and half at 8.41 Å", "energy_meV_per_magnetic_atom": -12.3}, {"order": "spins opposed in none of the N–N pairs at 4.12 Å, none at 7.59 Å and all at 8.41 Å", "energy_meV_per_magnetic_atom": -0.2}, {"order": "spins opposed in none of the N–N pairs at 4.12 Å, all at 7.59 Å and half at 8.41 Å", "energy_meV_per_magnetic_atom": -0.2}, {"order": "parallel spins", "energy_meV_per_magnetic_atom": 0}]}, "ground_state": {"method": "r²SCAN+rVV10", "program": "dft", "energy_above_hull_meV_per_atom": 33}, "notes_on_the_results": {"notes": ["By their coarse meshes of k-points, the list's energies can be several meV off.", "Spins are parallel out to 1.34 Å, and opposed in all of the N–N pairs at 4.12 Å and in all at 4.33 Å. The spins form alternating (110) layers, 3.6 Å apart.", "This is the lowest state found from six collinear starts. The list's distances and energies, per N, are from rougher runs with fewer k-points, on the structure relaxed from parallel spins. With the full k-points, and relaxed only where that promised a gain, this state lies 12.4 meV per N below parallel spins. Relaxing this order promised next to no gain, so its structure is the one to which the parallel start relaxed. The list leaves out the state without moments, which lies at +96.", "Where a spin is spread over several atoms, as here, the gap in r²SCAN+rVV10 was typically about half of HSE06's in our tests."]}}